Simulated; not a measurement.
{"film": "MoSi2", "face": "tetragonal MoSi₂(112)", "precursor": "MoF5", "co_reactants": ["Si2Cl6", "H2"], "about": "A calculated cycle of thermal atomic layer deposition (ALD), in growth on one face of the film itself, so it says nothing of nucleation on another material. Its values are calculated, and use a measurement only where they say so. The precursor and the process may never have been tried, and volatility wasn't calculated. * marks an adsorbed species, (g) a gas and (s) a solid. Formulas show which atoms are joined, and no multiple bonds.", "caveat": "In rev-vdW-DF2's tests of this slab with Cl, CO and an adatom, a finer k-mesh than the energies' moved an energy of adsorption by up to 0.02 eV (1.8%), a wider cell (where the site was the same) by 0.03 eV (2.3%), and more held layers by 0.09 eV (7.4%), where the percentages are of those energies' mean size. Its outer atoms shift off their symmetric places, in patterns that lie within 0.02 eV a cell of one another. The film is taken to be this form of the crystal, though it may grow in another, or be amorphous.", "series": ["Thermal ALD on tetragonal MoSi₂(112) with Si2Cl6 and then H2, in which the metal's precursor changes", "Thermal ALD on tetragonal MoSi₂(112) from MoF5, in which the co-reactant changes", "Thermal ALD from MoF5 and Si2Cl6 and then H2, in which the film or its face changes"], "conditions": "MoF5 at 10 Pa for 2 s, then Si2Cl6 at 100 Pa for 10 s, then H2 at 100 Pa for 10 s, each followed by 5 s in vacuum. Single MoF5 units are in equilibrium with larger molecules, which are taken to land as such units with no barrier.", "method": {"slab": "The slab was cut from the crystal at rev-vdW-DF2's lattice (a = 3.215, c = 7.867 Å), and is 8.3 Å thick, with its lowest 57% of atoms held and Si outermost. In rev-vdW-DF2 it had the lowest surface energy of 19 endings of 9 low-index faces that aren't polar, each in its smallest cell, at chemical potentials midway between those of the film's equilibria with its two neighbouring solids.", "dft": "Plane-wave PAW DFT in our DFT code. Each adsorbed fragment and each step was calculated alone on a slab about 11 to 14 Å wide. Learned potentials proposed poses and paths, and rev-vdW-DF2 gave the structures and the adsorbates' harmonic vibrations. r²SCAN+rVV10, optB88-vdW and RPBE are single points on those. optB88-vdW is close kin to rev-vdW-DF2, so their agreement shows little. RPBE has no dispersion, and can leave a molecule unbound on those structures, which acts as a false barrier to its landing, so its kinetics means little for bulky precursors.", "network": "The steps were listed by rule: the loss of each ligand, the scissions of small fragments, chosen transfers of H and of ligands, and the ways to volatile products. A step outside that list may be faster. A metal complex or silane that any of our cycles doses is taken only in the pose in which it lands, even where a step makes it on the face. Some have a form that is lower by 0.2 to about 2 eV, so such a step can be far too slow.", "rates": "Harmonic transition-state theory, on the adsorbates' own modes less a saddle's lowest, with those under 50 cm⁻¹ raised to that, and ideal gases with their full entropy. There's no tunnelling, and equivalent paths count once. Diffusion and a molecule's landing in its adsorbed state are assumed to have no barrier. An atom joins or leaves a solid, with no barrier, as a bare adatom. On a flat face a lone one usually lies well above the solid, so the last ligand may leave more easily at a real step or island. A metal atom can also do so with one of the face's O, as at a kink, and in a further run with one halogen. Either can give etching, which may or may not be real. Where DFT's layers of a compound film's own elements, or of Al or Zn, gather into islands, atoms also pass straight between those and the solids, which can speed etching as well as growth, though a step's values are a lone adatom's. Other atoms first have to leave theirs.", "simulation": "Our own mean-field rate equations, with 15 sites a nm² and nothing fitted to measurements, ran from the clean face for up to 100 cycles. Residues can go on building up for thousands, so even a growth that isn't marked as still changing may later fall, or stop. By-products never return, one with a metal, Si or B but no C or H leaves no faster than its vapour pressure in that functional allows (where it isn't also a reactant, and the calculated solids and 100 Pa of O2 can make it up; RPBE's is often many powers of ten above the others', and can give false etching), and the face keeps its structure. In a cycle, residues stay on top and block the face, and a solid that their chemical potentials favour is only noted. The precursor was also run by itself, on the steps that all its cycles on this face share, and once more with its metal's carbides, nitrides, oxides and phosphides free to grow and one atomic layer of the film within reach. Any carbon of its own can also become graphite, with no barrier, in a third such run, and in no other. In those three its own O, and its N except on a nitride, are crowded as its other fragments are. No other solid has a surface of its own, so the model can miss the growth of an oxide that ends a real window. The cycles ended sooner only where they repeated exactly, or were very slow to integrate. Any others are marked as still changing if their deposit varied by over 5% plus 0.005 atoms a nm² in the last 30, unless they swing. A swing's mean can depend on the time steps. The metal and each calculated compound of the film's two elements can grow, with no barrier to nucleation or to mixing, though a bare metal atom reaches a compound only through its pure solid, and one atomic layer of the earlier film can react in each cycle, or in the whole of a reactant's run by itself. Many windows rest on that depth. Si or B that nothing takes up stays adsorbed, so its dose limits itself by assumption. Bare foreign adatoms that are under 1e-20 a site name no solid, unless the face also holds islands of them, or bare carbon chains.", "crowding": "A fragment's binding weakens as in DFT's layers of it, or of one with the same two or more atoms other than H, and steeply beyond the densest, which a small cell can make too sharp for a large ligand. Any other, and NH3, is raised by the layer's spreading pressure times its van der Waals footprint, and if it's volatile by at most its binding. Any attraction in DFT's layers is left out, unless single atoms gather into islands. A gas with a calculated vapour pressure counts as volatile above 1e-4 Pa, a sharp switch that can itself start or stop the growth. Only this cycle's own layers lend their curves, so another cycle on this face may crowd the same fragment differently. A molecule that may lie on top of the layer takes almost no room, so one that evaporates slowly can pile up past a layer. A metal complex's saddle is raised as its reactants are, and any other by the mean of its two sides. There are no hydrogen bonds between unlike species, so NH3 and H2O are hindered too much. In 5678 of our rev-vdW-DF2 calculations of a fragment or a saddle in a layer of another, made after this rule was chosen, the mean rise was 0.52 eV, and 0.80 eV by this rule, whose mean error was 0.50 eV (77% of the rises' mean size). 40% of those layers were of O, CO, Cl or F, and 75% on pure metals. A full layer can jam, since a step's products need their whole size in it, which can give a false lack of growth. Growth can be very sensitive to those sizes: making one residue 7% smaller cut one cycle's a hundredfold, and giving fragments that differ only in H their own sizes, in place of one, moved some onsets by over 200 K, in several functionals alike. The model also assumes that H crowds only H, that bare metal atoms crowd only each other, that a co-reactant's own O, N, halogen, Si, B, Al or Zn species crowd only each other (but for O beside a halide or oxide precursor), and that all the rest crowd each other. In DFT's layers those groups do crowd each other. The assumption stands in for a real layer's defects and for reactions on top of it, so the groups' amounts can add up to more than a real face holds. One further run has a single group."}, "checks_against_measurements": ["This model missed our pass mark against published processes (70% of each outcome right, and temperatures within 50 K, better than guessing their median and 75% in order). So did an earlier version, whose cases guided its changes. It ran at its own doses, on flat faces, and is fitted to no case, but wasn't built blind to any. Growth counted, self-limited or not, at any temperature that the paper tried, unless one foreign solid stayed favoured. The figures are rev-vdW-DF2's. Its new cases are too few for a pass. Of 6 processes that grew the metal, it grew it in 3, but all of those are just old cases with one more dose. In 6 that grew an oxide or a nitride, it grew no metal, but nothing else either. For 7 precursors, its temperatures of decomposition were a mean 219 K from the published ones (42% of the absolute temperature; +162 K with its sign), or 120 K (23%; +40 K) if their carbon can become graphite, against 85 K for guessing their median. Many of the published ones are only upper bounds, and one is disputed. On the old cases, which are no test of the changes, it grew the metal in 19 of the 24 that did (RPBE in 4, and rev-vdW-DF2 in 2 if every adsorbate crowds every other), and wrongly in 3 of the 11 that didn't. It was off by 78 K (16%; +58 K) in 18 lowest reported temperatures of growth, against 47 K for guessing, and by 267 K (50%; +255 K) in 8 of decomposition, or 126 K (24%; +37 K) with graphite, against 86 K. Temperatures outside 50 to 650 °C count as those ends, and without graphite 9 of the 15 precursors didn't decompose below 650 °C. Most of the processes that grew the metal burn the ligands of Ru, Rh or Ir, and none confirms the model's growth from a chloride, or of a silicide or an aluminide.", "Against the tabulated enthalpies of 26 whole reactions of 12 precursors (halides, carbonyls and RuO₄), for each molecule of precursor, the mean absolute error was 1.57 eV (47% of the mean size) in rev-vdW-DF2, 1.59 (47%) in r²SCAN+rVV10, 1.94 (57%) in optB88-vdW and 1.76 (52%) in RPBE. Every one was too far uphill in every method, so the methods' spread doesn't show this error. VASP repeated three of them in all but RPBE, and was a further 0.05 to 0.36 eV uphill (2% to 13% of the error). In rev-vdW-DF2, 93 differences between them of over 0.3 eV (5.1 on average) were 15% off, and 95% had the right sign. So rev-vdW-DF2 missed our pass mark (0.5 eV and 15%). For 3 that burn two precursors' ligands, the mean absolute error was 5.53 eV (8.9% of the mean size) in rev-vdW-DF2, 4.46 (7.1%) in r²SCAN+rVV10, 5.67 (9.1%) in optB88-vdW and 4.88 (7.8%) in RPBE. So rev-vdW-DF2 missed our pass mark (the same).", "Against 15 barriers of small molecules on Ru, Rh, Ir and NiAl, derived from measurements (three are those of functionals that match molecular beams, one of them RPBE), the mean absolute error was 0.41 eV (46% of the mean size) in rev-vdW-DF2, 0.50 (55%) in r²SCAN+rVV10, 0.35 (39%) in optB88-vdW and 0.16 (18%) in RPBE. On average rev-vdW-DF2 put the 7 from the gas 0.56 eV (77%) too low, the 5 splittings on the surface 0.29 eV (31%) too low and the 3 recombinations 0.28 eV (22%) too high. In rev-vdW-DF2, 29 differences between them of over 0.2 eV (0.87 on average) were 58% off, and 86% had the right sign. So rev-vdW-DF2 missed our pass mark (0.2 eV and 25%, with differences under 50% off and 85% right in sign). RPBE met it. Trends between faces are barely tested. No measured case had a halogen, a precursor or a large ligand, or was on Mo or a silicide.", "Against 9 binding energies of H, O and small molecules on Ru, Rh and Ir, derived from measurements, the mean absolute error was 0.33 eV (29% of the mean size) in rev-vdW-DF2, 0.49 (43%) in r²SCAN+rVV10, 0.33 (29%) in optB88-vdW and 0.29 (25%) in RPBE. In rev-vdW-DF2, all of them were too strong. RPBE's error is mostly that of NH₃ and two alkanes, which it binds too weakly or not at all. In rev-vdW-DF2, 7 differences between them of over 0.2 eV (0.61 on average) were 25% off, and 100% had the right sign. So rev-vdW-DF2 missed our pass mark (0.2 eV and 25%, with differences under 50% off and 85% right in sign). Trends between faces are barely tested. No measured case had a halogen, a precursor or a large ligand, or was on Mo or a compound."], "this_network": {"fragments": 52, "steps": {"with a saddle": 63, "with no saddle on their lowest proposed path": 4, "with an estimated top": 5, "dropped, since a fragment of theirs falls apart by itself": 2}, "layers": 9}, "how_steps_are_given": "Each functional's list is the reaction energy and the barrier (electronic, in eV), and log10 of the rate constant per second at 200, 300 and 400 °C. All are for the bare face, and count from reactants that lie apart, so crowding changes them. A rate is the constant times each reactant's coverage, and a landing's is for one site at its dose's pressure. The bonds and the prefactor are rev-vdW-DF2's, and the prefactor goes with the electronic barrier at 300 °C. The lists of fastest steps rank only scissions, chosen transfers and desorption, and not additions or most other reverse steps, which may be faster.", "cycle": {"simulation": "rev-vdW-DF2's at 50 °C", "outcome": "unlimited growth, off the film's composition", "its last cycle's balance for each Mo atom, to two figures, without traces but with side reactions, which an endless supply of gas can make huge": "1.1 [MoF5]2(g) + 3.7 MoF5(g) → Mo(s) + 5 MoF6(g)", "doubt": "For its gases to leave at 50 °C, the model's crowding has to weaken their binding: MoF6's by at least 1.4 eV. On a real face they may stay, or react in another way.", "route": "One closed route along that cycle's net flows, for one unit of Mo. Others run beside it, so its net reaction needn't be the balance. On balance this route takes up no Si2Cl6 and H2.", "net": {"reaction": "3 [MoF5]2(g) → Mo(s) + 5 MoF6(g)", "electronic energy, and free energy at 200, 300 and 400 °C with each gas at 1 bar, in eV": {"rev-vdW-DF2": [-0.24, -1.09, -1.23, -1.37], "r²SCAN+rVV10": [1.46, 0.62, 0.47, 0.33], "optB88-vdW": [0.3, -0.54, -0.69, -0.83], "RPBE": [-0.28, -1.12, -1.27, -1.41]}, "agreement": "The functionals disagree on the sign at 300 °C, where they differ by up to 1.74 eV, or 190% of its mean size.", "by_other_methods": {"about": "Enthalpy at 298 K, partly from measurement. The gases and the solid's free atoms are in each method, in Gaussians, with rev-vdW-DF2's vibrations. The atoms condense by their elements' measured enthalpies of sublimation (CRC Handbook, 2000), and a compound forms from its elements in rev-vdW-DF2. It has no spin–orbit coupling, whose lowering of a heavy atom would put deposition further downhill. No rate or simulation uses it. Against the tabulated enthalpies of 12 reductions of gaseous halides and oxides by H₂, the mean absolute error was 0.46 eV (20% of the mean size) in ωB97M-V, 0.55 (23%) in ωB97M(2) and 0.35 (15%) in CCSD(T). So ωB97M-V missed our pass mark (0.5 eV and 15%). On the 26 reactions by which the slabs' methods were checked, the mean absolute error was 0.72 eV (21% of the mean size) in ωB97M-V, 0.85 (25%) in ωB97M(2) and 0.32 (9.4%) in CCSD(T). On the 3 that burn ligands, the mean absolute error was 1.68 eV (2.7% of the mean size) in ωB97M-V, 1.68 (2.7%) in ωB97M(2) and 0.32 (2.1%) in CCSD(T) (on the 1 that gave a value). No scored case had Rh or Ir.", "enthalpy_at_25_°C_eV": {"CCSD(T)": 2.92, "ωB97M-V": 3.06, "ωB97M(2)": 2.49}}}, "doses": [{"dose": "MoF5", "sum": "3 [MoF5]2(g) → Mo(s) + 5 MoF6(g)", "steps": [{"step": "[MoF5]2(g) → 2 MoF5*", "times": "3", "rev-vdW-DF2": [-4.43, 0.0, 0.2, -1.7, -3.0], "r²SCAN+rVV10": [-5.47, 0.0, 2.9, 0.8, -0.9], "optB88-vdW": [-4.58, 0.0, 1.1, -0.9, -2.3], "RPBE": [-3.0, 0.0, -6.3, -7.0, -7.5]}, {"step": "MoF5* → MoF4* + F*", "note": "In DFT further bonds parted beyond its top.", "rev-vdW-DF2": [-0.96, 0.16, 10.9, 11.2, 11.4], "r²SCAN+rVV10": [-0.97, 0.27, 9.8, 10.3, 10.6], "optB88-vdW": [-0.94, 0.16, 10.9, 11.2, 11.4], "RPBE": [-1.08, 0.19, 10.5, 10.9, 11.1], "bonds_at_the_saddle": "Mo–F 2.96 Å", "log10_prefactor": 12.6}, {"step": "MoF4* → MoF3* + F*", "rev-vdW-DF2": [-1.14, 0.09, 11.4, 11.6, 11.7], "r²SCAN+rVV10": [-0.86, 0.23, 9.9, 10.3, 10.6], "optB88-vdW": [-1.03, 0.1, 11.3, 11.5, 11.6], "RPBE": [-1.03, 0.24, 9.8, 10.3, 10.6], "bonds_at_the_saddle": "Mo–F 2.27 Å", "log10_prefactor": 12.3}, {"step": "MoF3* → MoF2* + F*", "note": "In DFT further bonds parted beyond its top.", "rev-vdW-DF2": [-0.35, 0.06, 12.3, 12.5, 12.5], "r²SCAN+rVV10": [-0.31, 0.1, 12.0, 12.1, 12.3], "optB88-vdW": [-0.5, 0.04, 12.5, 12.6, 12.7], "RPBE": [-0.39, 0.02, 12.8, 12.8, 12.8], "bonds_at_the_saddle": "Mo–F 2.65 Å", "log10_prefactor": 13.0}, {"step": "MoF2* → MoF* + F*", "note": "Its lowest proposed path had no saddle. Any further barrier is the height of a pose on that path over the lowest one.", "rev-vdW-DF2": [-2.16, 0.0, 13.0, 13.1, 13.1], "r²SCAN+rVV10": [-2.35, 0.0, 13.0, 13.1, 13.1], "optB88-vdW": [-2.0, 0.0, 13.0, 13.1, 13.1], "RPBE": [-2.42, 0.0, 13.0, 13.1, 13.1], "log10_prefactor": 13.1}, {"step": "MoF* → Mo* + F*", "rev-vdW-DF2": [0.08, 0.64, 5.5, 6.7, 7.5], "r²SCAN+rVV10": [0.02, 0.63, 5.7, 6.8, 7.6], "optB88-vdW": [0.08, 0.65, 5.4, 6.6, 7.4], "RPBE": [0.11, 0.72, 4.7, 6.0, 6.9], "bonds_at_the_saddle": "Mo–F 2.05 Å", "log10_prefactor": 12.3}, {"step": "MoF5* + F* → MoF6*", "times": "5", "rev-vdW-DF2": [1.19, -2.5, 0.3, 2.4], "r²SCAN+rVV10": [1.44, 1.87, -6.2, -2.7, -0.2], "optB88-vdW": [1.14, 1.49, -2.1, 0.6, 2.6], "RPBE": [0.88, 1.28, 0.1, 2.5, 4.2], "bonds_at_the_saddle": "Mo–F 3.31 Å", "log10_prefactor": 13.8}, {"step": "MoF6* → MoF6(g)", "times": "5", "rev-vdW-DF2": [2.46, 2.46, -10.7, -6.3, -3.2], "r²SCAN+rVV10": [3.16, 3.16, -18.1, -12.4, -8.4], "optB88-vdW": [2.69, 2.69, -13.1, -8.3, -4.9], "RPBE": [1.92, 1.92, -4.9, -1.5, 0.8], "log10_prefactor": 15.3}, {"step": "Mo* → Mo(s)", "reaction_energy_eV": {"rev-vdW-DF2": -0.7, "r²SCAN+rVV10": -0.64, "optB88-vdW": -0.71, "RPBE": -0.48}}]}]}, "competing_reactions": {"fastest_steps_of_each_reactant_and_ligand": {"MoF5*": [{"step": "MoF5* → MoF4* + F*", "values": "as above"}, {"step": "MoF5* + Si* → MoF4* + SiF*", "note": "In DFT further bonds parted beyond its top.", "rev-vdW-DF2": [-0.33, 7.4, 8.5, 9.2], "r²SCAN+rVV10": [-0.37, 0.97, 3.0, 4.8, 6.1], "optB88-vdW": [-0.29, 0.57, 7.3, 8.3, 9.1], "RPBE": [-0.42, 0.65, 6.4, 7.6, 8.5], "bonds_at_the_saddle": "Mo–F 2.06 Å, F–Si 2.10 Å", "log10_prefactor": 13.3}, {"step": "MoF5* + SiCl3* → MoF4* + SiCl3F*", "note": "In DFT further bonds parted beyond its top.", "rev-vdW-DF2": [0.25, 0.83, 3.7, 5.3, 6.4], "r²SCAN+rVV10": [0.32, 1.35, -1.8, 0.7, 2.5], "optB88-vdW": [0.28, 0.98, 2.2, 4.0, 5.3], "RPBE": [0.08, 1.3, -1.2, 1.2, 2.9], "bonds_at_the_saddle": "Mo–F 2.87 Å, F–Si 2.40 Å", "log10_prefactor": 12.6}, {"step": "MoF5* → MoF5(g)", "rev-vdW-DF2": [2.75, 2.75, -10.2, -5.3, -1.9], "r²SCAN+rVV10": [3.41, 3.41, -17.3, -11.1, -6.8], "optB88-vdW": [2.87, 2.87, -11.5, -6.4, -2.8], "RPBE": [1.73, 1.73, 0.6, 3.7, 5.8], "log10_prefactor": 18.9}], "Si2Cl6*": [{"step": "Si2Cl6* → Si2Cl6(g)", "rev-vdW-DF2": [0.58, 0.58, 11.4, 12.3, 12.9], "r²SCAN+rVV10": [0.6, 0.6, 11.3, 12.2, 12.8], "optB88-vdW": [0.73, 0.73, 9.8, 11.0, 11.8], "RPBE": [-0.38, 0.0, 13.0, 13.1, 13.1], "log10_prefactor": 17.4}, {"step": "Si2Cl6* → SiCl2SiCl3* + Cl*", "rev-vdW-DF2": [-1.52, 0.31, 8.9, 9.5, 9.9], "r²SCAN+rVV10": [-1.62, 0.45, 7.4, 8.2, 8.8], "optB88-vdW": [0.3, 8.9, 9.5, 9.9], "RPBE": [-1.38, 0.79, 3.8, 5.2, 6.3], "bonds_at_the_saddle": "Cl–Si 2.18 Å", "log10_prefactor": 12.2}, {"step": "Si2Cl6* → 2 SiCl3*", "note": "Its top isn't a converged saddle, but is held where a learned potential's was.", "rev-vdW-DF2": [-1.7, 0.51, 6.9, 7.8, 8.5], "r²SCAN+rVV10": [-1.85, 0.69, 5.0, 6.3, 7.2], "optB88-vdW": [-1.69, 0.52, 6.9, 7.8, 8.5], "RPBE": [-1.63, 0.99, 1.8, 3.6, 4.9], "log10_prefactor": 12.3}], "H2*": [{"step": "H2* → H2(g)", "rev-vdW-DF2": [0.06, 0.06, 11.5, 11.4, 11.4], "r²SCAN+rVV10": [0.06, 0.06, 11.5, 11.5, 11.4], "optB88-vdW": [0.08, 0.08, 11.3, 11.3, 11.2], "RPBE": [-0.02, 0.0, 12.3, 12.1, 12.0], "log10_prefactor": 12.0}, {"step": "H2* → 2 H*", "rev-vdW-DF2": [-0.98, 0.7, 3.0, 4.2, 4.9], "r²SCAN+rVV10": [-1.19, 0.66, 3.4, 4.5, 5.2], "optB88-vdW": [-1.0, 0.76, 2.4, 3.6, 4.5], "RPBE": [-0.97, 0.78, 2.2, 3.4, 4.3], "bonds_at_the_saddle": "H–H 0.95 Å", "log10_prefactor": 10.3}, {"step": "H2* + F* → HF* + H*", "rev-vdW-DF2": [1.0, 1.67, -8.0, -5.0, -2.9], "r²SCAN+rVV10": [1.0, 1.72, -8.5, -5.4, -3.3], "optB88-vdW": [1.06, 1.75, -8.8, -5.7, -3.5], "RPBE": [0.95, 1.78, -9.2, -6.0, -3.8], "bonds_at_the_saddle": "H–H 0.99 Å, H–F 1.23 Å", "log10_prefactor": 9.7}]}, "the_precursor_alone": {"about": "One dose and purge of the precursor on the clean face at 400 °C, in rev-vdW-DF2's simulation.", "gases_given_off_less_taken_up_per_nm2": {"MoF5(g)": -7600, "MoF6(g)": 3900, "MoF4(g)": 3600, "SiF4(g)": 7.9, "MoF3(g)": 0.17}, "left_on_each_nm2": {"F*": 13}, "one_of_its_routes": "MoF5(g) → 1/2 MoF6(g) + 1/2 MoF4(g)", "steps": [{"step": "MoF5(g) → MoF5*", "rev-vdW-DF2": [-2.75, 0.0, 3.8, 3.7, 3.7], "r²SCAN+rVV10": [-3.41, 0.0, 3.6, 3.7, 3.7], "optB88-vdW": [-2.87, 0.0, 3.8, 3.7, 3.7], "RPBE": [-1.73, 0.0, 3.8, 3.7, 3.7]}, {"step": "MoF5* → MoF4* + F*", "times": "1/2", "values": "as above"}, {"step": "MoF5* + F* → MoF6*", "times": "1/2", "values": "as above"}, {"step": "MoF6* → MoF6(g)", "times": "1/2", "values": "as above"}, {"step": "MoF4* → MoF4(g)", "times": "1/2", "rev-vdW-DF2": [2.98, 2.98, -12.3, -7.0, -3.2], "r²SCAN+rVV10": [3.36, 3.36, -16.3, -10.3, -6.1], "optB88-vdW": [3.02, 3.02, -12.7, -7.3, -3.5], "RPBE": [1.91, 1.91, -0.9, 2.4, 4.8], "log10_prefactor": 19.2}]}, "by_thermodynamics": {"about": "Each reactant's most favourable overall reaction by itself or with the film, whatever its rate, among the calculated solids and this network's gases, by rev-vdW-DF2's free energy at 300 °C.", "MoF5": {"reaction": "1.321 MoSi2(s) + MoF5(g) → 0.4643 Mo5Si3(s) + 5/4 SiF4(g)", "electronic energy, and free energy at 200, 300 and 400 °C with each gas at 1 bar, in eV": {"rev-vdW-DF2": [-5.12, -5.05, -5.04, -5.03], "r²SCAN+rVV10": [-5.42, -5.34, -5.33, -5.32], "optB88-vdW": [-5.24, -5.17, -5.16, -5.15], "RPBE": [-4.7, -4.63, -4.62, -4.61]}, "agreement": "The functionals agree on the sign at 300 °C, where they differ by up to 0.71 eV, or 14% of its mean size."}, "Si2Cl6": {"reaction": "Si2Cl6(g) → 1/2 Si(s) + 3/2 SiCl4(g)", "electronic energy, and free energy at 200, 300 and 400 °C with each gas at 1 bar, in eV": {"rev-vdW-DF2": [-0.11, -0.37, -0.41, -0.46], "r²SCAN+rVV10": [-0.16, -0.42, -0.46, -0.51], "optB88-vdW": [-0.07, -0.33, -0.38, -0.42], "RPBE": [-0.11, -0.38, -0.42, -0.47]}, "agreement": "The functionals agree on the sign at 300 °C, where they differ by up to 0.08 eV, or 19% of its mean size."}, "H2": "none"}, "decomposition_in_the_gas": {"method": "Single points in Gaussian bases in our DFT code, on PBE0-D3(BJ) structures, for the single steps that a search with the learned potential OrbMol-v2 found likeliest. Saddles have transition-state theory's rates, and bonds that break without one a ceiling, from rejoining at every collision. The rates are for 10 Pa of the vapour in 100 Pa of N2, and are forward ones alone, so less is lost where the products rejoin. Surfaces, chains and routes of several steps aren't counted, and can be far faster. Against 5 measured rates of silanes' and aluminium alkyls' eliminations at high pressure, the rates were off by a mean factor of 18.1 in ωB97M-V, 19.8 in PBE0-D3(BJ) and 86.0 in r²SCAN-D4. As free-energy barriers, in ωB97M-V, 8 differences between them of over 0.2 eV (0.68 on average) were 29% off, and 100% had the right sign. So ωB97M-V missed our pass mark (tenfold, with differences under 50% off and 85% right in sign). No transition metal's rate was checked, nor the slowing at low pressure. These rates aren't in the simulation.", "MoF5": {"fastest_at_400_°C": "MoF5 → MoF4 + F", "log10 of a ceiling on the calculated channels' forward rate per second at 200, 300 and 400 °C": {"ωB97M-V": [-25.5, -18.1, -12.9], "PBE0-D3(BJ)": [-25.1, -17.8, -12.7], "r²SCAN-D4": [-29.7, -21.5, -15.8], "ωB97M(2)": [-26.7, -18.9, -13.6], "CCSD(T)": [-25.3, -17.9, -12.8]}, "notes_on_the_results": {"doubts": ["The splitting of Mo2F10 or Mo3F15 isn't counted as decomposition. In ωB97M-V, 0.483% of the formula units in 10 Pa are single MoF5 at 100 °C, and 100% at 400 °C. The total lacks their reactions with each other, and the oligomers' own channels."]}}, "Si2Cl6": {"fastest_at_400_°C": "Si2Cl6 → SiCl4 + SiCl2", "log10 of the calculated channels' forward rate per second at 200, 300 and 400 °C": {"ωB97M-V": [-7.2, -3.5, -1.0], "PBE0-D3(BJ)": [-7.7, -3.9, -1.3], "r²SCAN-D4": [-7.7, -4.0, -1.3], "ωB97M(2)": [-8.3, -4.4, -1.7], "CCSD(T)": [-8.8, -4.8, -2.1]}}, "H2": {"fastest_at_400_°C": "H2 → 2 H", "log10 of a ceiling on the calculated channels' forward rate per second at 200, 300 and 400 °C": {"ωB97M-V": [-39.8, -31.6, -25.8], "PBE0-D3(BJ)": [-38.0, -30.1, -24.5], "r²SCAN-D4": [-39.4, -31.3, -25.6], "ωB97M(2)": [-39.8, -31.6, -25.8], "CCSD(T)": [-40.2, -31.9, -26.1]}}}}, "simulated_growth": {"about": "Simulated every 25 °C. Growth is the metal's atoms a nm² in the last cycle, and counts from 0.15. It's unlimited, as in chemical vapour deposition, if it's over 30 or if a dose of the precursor by itself still deposits over a quarter as much after 200 to 1,900 s of it, on the shared steps, which lack any traps or routes that this cycle's add. That deposit may then still be changing, by tenfold or more. What one reactant deposits otherwise is named at about that share, and etching is a net loss of the metal. Such rates assume an endless supply of gas. Self-limited growth needn't be saturated, since the cycle may clear the residues that stop a reactant by itself. A window is where growth is self-limited, the metal's share of the deposit is within 9 at.% of the film's, the precursor doesn't go on depositing with its residues, and no foreign solid is named. One is named only if it's favoured at the end of every dose (in unlimited growth, of the precursor's), among the elements and the incomplete set of compounds, nearly all binary, that were calculated. The face also has to hold over one atom a nm² of each of its foreign elements, even if only in whole ligands, so a solid may be favoured within a window too. Of several, the one that gains most for each of its atoms is named, though another may be more stable. Where the cycles swing, and no solid passes that test in all of them, one that passes it in over half of them is named. All four functionals put every checked deposition from a halide, a carbonyl or RuO4 too far uphill, by about half of its enthalpy's mean size, so a lack of growth, or etching, may be false even where they agree.", "doubt": "Any metal from the precursor by itself grows at this compound face's rates, though it would soon cover the face, so such growth may be false. MoF4 leaves as fast as its vapour pressure in the model allows at 100 to 175 °C in rev-vdW-DF2; 200 to 275 °C in r²SCAN+rVV10; 150 to 275 °C in optB88-vdW. That rate is an upper bound, and the pressure can be several powers of ten off, so any etching, onset or end of growth there is unsure. Growth counts as self-limited at 475 to 650 °C in r²SCAN+rVV10; 525 to 600 °C in optB88-vdW, though it's unlimited at a lower temperature. Only thresholds tell the two apart, so it may still rise in step with the dose. At 325 to 350 °C in r²SCAN+rVV10 the cycles don't settle, but swing, and their mean is given. Such swings need the model's uniform layer, and may not be real. Near or below the simulated amounts of F*, DFT's layers rebuild the face or react, so their saturation is unsure, and a real face may go on reacting.", "rev-vdW-DF2": {"outcomes": {"50 to 600 °C": "unlimited growth, off the film's composition", "625 °C": "etching", "650 °C": "etching; a dose converts or removes nearly all of the main solid within reach, so the amounts may depend on that assumed depth"}, "°C": [100, 150, 200, 250, 300, 350, 400], "Mo in a cycle": [2100, 3100, 2000, 1200, 660, 260, 58], "Si in a cycle": [0, 0, 0, 0, 0, 0, 0], "Mo from the precursor alone": [2100, 3100, 2000, 1200, 660, 260, 58]}, "r²SCAN+rVV10": {"outcomes": {"50 to 100 °C": "no growth of MoSi2", "125 to 275 °C": "unlimited growth, off the film's composition", "300 to 450 °C": "no growth of MoSi2", "475 to 650 °C": "self-limited growth, off the film's composition"}, "°C": [100, 150, 200, 250, 300, 350, 400], "Mo in a cycle": [0.064, 1.7, 11, 13, -0.0061, 0, 0], "Si in a cycle": [0, 0, 0, 0, -0.013, -0.011, -0.0066], "Mo from the precursor alone": [0.072, 1.7, 11, 13, 0, 0, 0], "still_changing_in_the_last_cycle": "300 and 375 °C", "where_the_film_loses_almost_only_Si,_which_can't_last": "425 °C", "where_the_layer_swings_from_cycle_to_cycle_so_that_the_last_ones'_mean_is_given": "325 to 350 °C", "at_100_°C_where_the_cycles_give_no_growth": {"left_on_each_nm2": {"F*": 17, "Cl*": 2.4, "H*": 1.0, "SiF3*": 0.9}, "most_limiting_step": "MoF6* → MoF6(g), in the dose and purge of MoF5. Its barrier on the bare face is 3.16 eV. Made ten times faster both ways, it raises the growth a few cycles later from 0.065 to 0.48, the most of 5 tried that pile up no residue. Over the last 20 of 200 more cycles the mean growth is 0.55 with that haste, and 0.072 without."}}, "optB88-vdW": {"outcomes": {"50 to 500 °C": "unlimited growth, off the film's composition", "525 to 600 °C": "self-limited growth, off the film's composition", "625 °C": "etching", "650 °C": "etching; a dose converts or removes nearly all of the main solid within reach, so the amounts may depend on that assumed depth"}, "°C": [100, 150, 200, 250, 300, 350, 400], "Mo in a cycle": [160, 760, 640, 310, 2.2, 0.59, 0.46], "Si in a cycle": [0, 0, 0, 0, 0, 0, 0], "Mo from the precursor alone": [160, 760, 640, 310, 2.2, 0.59, 0.44]}, "RPBE": {"outcomes": {"50 to 350 °C": "no growth of MoSi2", "375 to 525 °C": "etching", "550 to 650 °C": "etching; a dose converts or removes nearly all of the main solid within reach, so the amounts may depend on that assumed depth"}, "°C": [100, 150, 200, 250, 300, 350, 400], "Mo in a cycle": [0, 0, 0, 0, 0, -0.051, -0.41], "Si in a cycle": [0, 0, -0.039, 0, 0, -0.1, -0.81], "Mo from the precursor alone": [0, 0, 0, 0, 0, -0.01, "etches all within reach"], "still_changing_in_the_last_cycle": "150 °C", "where_the_film_loses_almost_only_Si,_which_can't_last": "125 and 175 to 225 °C", "at_350_°C_where_the_cycles_give_no_growth": {"left_on_each_nm2": {"F*": 8.6, "H*": 0.67, "MoF*": 0.28}}}, "rev-vdW-DF2, if every adsorbate crowds every other": {"50 to 600 °C": "unlimited growth, off the film's composition", "625 °C": "etching", "650 °C": "etching; a dose converts or removes nearly all of the main solid within reach, so the amounts may depend on that assumed depth"}, "rev-vdW-DF2, if a metal atom can join or leave the film with one halogen, as at a kink": {"50 to 600 °C": "unlimited growth, off the film's composition", "625 °C": "etching", "650 °C": "etching; a dose converts or removes nearly all of the main solid within reach, so the amounts may depend on that assumed depth"}}, "one_simulated_cycle": {"about": "Cycle 100 of rev-vdW-DF2's simulation at 50 °C, on each nm². Only the largest amounts are given.", "doses": [{"dose": "MoF5", "gases_given_off_less_taken_up": {"MoF6(g)": 160, "MoF5(g)": -120, "[MoF5]2(g)": -36, "[MoF5]3(g)": -0.33}, "left_after_its_purge": {"F*": 12, "MoCl*": 2.9, "SiF3*": 1.2, "Cl*": 0.7, "MoCl2*": 0.1, "H*": 0.072}, "change_in_solids": {"Mo(s)": 32}}, {"dose": "Si2Cl6", "gases_given_off_less_taken_up": {}, "left_after_its_purge": {"F*": 12, "MoCl*": 2.9, "SiF3*": 1.2, "Cl*": 0.7, "MoCl2*": 0.11, "H*": 0.072}, "change_in_solids": {}}, {"dose": "H2", "gases_given_off_less_taken_up": {}, "left_after_its_purge": {"F*": 12, "MoCl*": 2.9, "SiF3*": 1.2, "Cl*": 0.7, "MoCl2*": 0.1, "H*": 0.073}, "change_in_solids": {}}], "atoms_still_piling_up_in_each_cycle": {"Mo": 0.012}}, "simulated_window_up_to_400_°C": {"rev-vdW-DF2": "none", "r²SCAN+rVV10": "none", "optB88-vdW": "none", "RPBE": "none", "agreement": "No functional has one.", "rev-vdW-DF2, if every adsorbate crowds every other": "none", "rev-vdW-DF2, if a metal atom can join or leave the film with one halogen, as at a kink": "none"}}